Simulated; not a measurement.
{"formula": "TlPb2NpO8", "space_group": "Cmmm", "property": "band gap", "method": {"name": "HSE06, without phonons or spin–orbit coupling", "program": "dft", "known_error": "In our tests HSE06 left no gap in two magnets that are measured to have one of about 1 eV or more."}, "notes": ["The calculation keeps the crystal's symmetry, so it could miss a gap that needs orbitals or charges to order, or atoms to pair.", "The remaining notes are on the crystal's structure and ground state.", "A partly filled 5f shell has several states in r²SCAN, and a calculation can end in one that is up to 0.1 eV per atom above the lowest, with another gap and another ranking of the magnetic orders.", "The ground state's moments on neptunium are the spins alone, without the orbital moments that spin–orbit coupling brings. The real moments on neptunium, and their order, may be quite different, or they may vanish.", "r²SCAN can give a metal moments that are too large, or that the real one lacks, and can choose the wrong order."], "caution": "The crystal's structure or ground state is in some doubt; see the notes after the results.", "values": {"band_gap_eV": 0.0}, "structure": {"cell": {"a": 7.063, "b": 7.224, "c": 6.935}, "sites": [["Tl", "2a", 0, 0, 0], ["Pb", "4l", 0, 0.5, 0.2502], ["Np", "2d", 0, 0, 0.5], ["O", "4g", 0.3043, 0, 0], ["O", "4h", 0.3003, 0, 0.5], ["O", "8n", 0, 0.1915, 0.2807]], "relaxed_in": "r²SCAN", "starting_structure": "a calculated one from the Alexandria database"}, "ground_state": {"method": "r²SCAN", "program": "dft", "energy_above_hull_meV_per_atom": 72, "band_gap_eV": 0.0, "band_gap_with_spin_orbit_eV": 0.0, "magnetic_order": "ferromagnetic"}, "notes_on_the_results": {"notes": ["Neither spin has a gap at the Fermi level in HSE06.", "The remaining notes are on the crystal's structure and ground state.", "r²SCAN puts the filled 5f levels of neptunium too high and the empty ones too low, which can close a gap, and then makes its magnetic order unreliable. Such salts are usually insulators, so the real crystal may well have a gap."]}, "run_times": {"this_property": ["HSE06 single point with band energies, 4 runs (12 atoms, 108 k-points, bands at 6 k-points, spin-polarised): 2.9 to 5.2 min each on 16 vCPUs, summing to 18 min.", "PBEsol+U single point, 6 runs (12 atoms, 3×3×3 k-mesh, spin-polarised): 14 to 18 s each on 4 vCPUs (Intel Xeon), summing to 95 s.", "PBEsol+U search for the lowest filling of the orbitals (12 atoms, 3×3×3 k-mesh, spin-polarised, light settings): 4.3 min on 4 vCPUs (Intel Xeon).", "Together these used 5.2 vCPU-hours."]}}